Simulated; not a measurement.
{"step": "Ru(hfac)2(CO)2* → Ru(hfac)(CO)2* + hfac*", "covered_by": "Si*, 20 in the cell, or 12.6 a nm²", "abbreviations": {"hfac": "hexafluoroacetylacetonate, C5HO2F6"}, "face": "Ru(0001)", "about": "Part of a network of reactions for the thermal atomic layer deposition of Ru on itself. The slab was cut from the crystal at rev-vdW-DF2's lattice (a = 2.711, c = 4.276 Å), and is 6.4 Å thick, with its lowest 50% of atoms held. In rev-vdW-DF2's tests of this slab with Cl, CO and an adatom, a finer k-mesh than the energies' moved an energy of adsorption by up to 0.01 eV (0.5%), a wider cell (where the site was the same) by 0.01 eV (0.6%), and more held layers by 0.07 eV (3.3%), where the percentages are of those energies' mean size.", "method": "Plane-wave PAW DFT in our DFT code. rev-vdW-DF2 made the structures and vibrations, from starts that learned potentials proposed, and r²SCAN+rVV10, optB88-vdW and RPBE are single points on those structures. optB88-vdW is close kin to rev-vdW-DF2, so their agreement shows little. RPBE has no dispersion, so it binds large fragments too weakly, to the slab and to each other. A star marks what is adsorbed. Energies are electronic, with no zero-point energy unless they say so. PET-MAD ran with D3 dispersion. The slab is Ru100, with its lowest 50 atoms held, in a cell of 1.59 nm² by 30 Å, with a dipole correction. Its k-mesh is 2×2 shifted for structures and 3×3 shifted for energies, which are extrapolated from a Gaussian smearing of 0.2 eV. Each energy had a search for lower electronic states. rev-vdW-DF2's also tested for a magnet, and the other methods have spin only where it found one. In a bond or a structure the slab's atoms are marked (s) and the layer's (l), and z is from the slab's highest atom under the layer alone. Atoms count as bonded within 1.22 times the sum of their covalent radii plus 0.1 Å, and hollows of different stacking aren't told apart. Wavenumbers are with the slab held still, so by the reduced mass the stretch of a bond to one of its atoms is too low, by up to about half where that atom is much the lighter. The layer is held still too, so the stretch of a heavy atom's bond to one of its light atoms can be several times too low. The layer serves as the surface. Its atoms stay near their places in the lowest arrangement found in which all touch the slab, and none of the slab's moves by over about 1.8 Å. Each energy is taken against that layer alone. Whatever the equation names is added to the whole layer. Whether such a layer would form, or last at a process's temperature, isn't tested here. Each reactant and product is at its lowest found, in a cell of its own with the whole layer. But Ru(hfac)2(CO)2* was sought by landing the free molecule, so a lower form may lie behind a barrier. A path may pass through such a form, and the values still count from the given one.", "the_layer_alone_in_rev-vdW-DF2": {"copies_by_their_bonds": {"Si to 3 Ru": 17, "Si to 2 Ru": 3}, "contacts_of_bonding_length_between_copies": {"Si–Si": 27}}, "search": "The learned potential PET-MAD began 64 scans, and refined the lowest. Another search began from a low pose of Ru(hfac)2(CO)2* that DFT had relaxed. DFT tried only the lowest few paths, and a lower one may exist. Moves between sites are taken to be faster than the step.", "known_errors": ["Against 15 barriers of small molecules on Ru, Rh, Ir and NiAl, derived from measurements (three are those of functionals that match molecular beams, one of them RPBE), the mean absolute error was 0.41 eV (46% of the mean size) in rev-vdW-DF2, 0.50 (55%) in r²SCAN+rVV10, 0.35 (39%) in optB88-vdW and 0.16 (18%) in RPBE. On average rev-vdW-DF2 put the 7 from the gas 0.56 eV (77%) too low, the 5 splittings on the surface 0.29 eV (31%) too low and the 3 recombinations 0.28 eV (22%) too high. In rev-vdW-DF2, 29 differences between them of over 0.2 eV (0.87 on average) were 58% off, and 86% had the right sign. So rev-vdW-DF2 missed our pass mark (0.2 eV and 25%, with differences under 50% off and 85% right in sign). RPBE met it. Trends between faces are barely tested. No measured case had a halogen, a precursor or a large ligand, or was on Mo or a silicide.", "In all 26 whole reactions that were checked against tabulated enthalpies (of metal halides, carbonyls and RuO₄), all four methods put the way from the gaseous precursor to the film too far uphill, by a mean 1.6 to 1.9 eV a molecule (47% to 57% of the mean size). Their spread doesn't show this error, and how it's shared among the steps is unknown.", "That check is of clean faces. Among spectators only two values were checked, water's binding among O on Ru and CO's barrier to burning among O on Rh (with 0.44 of a layer, against the measured 0.5), and the mean absolute error was 0.18 eV (20% of the mean size) in rev-vdW-DF2, 0.33 (37%) in r²SCAN+rVV10, 0.18 (21%) in optB88-vdW and 0.27 (30%) in RPBE. These are too few for a pass.", "A lower arrangement may exist. A fragment that is no step's reactant has seldom had such a start.", "Of 161 random states and tops on covered faces, a search twice as long from another seed found one lower by over 0.1 eV for 29 (18%), by 1.12 eV at most, and only a higher one for 25. It found one for 1 of the 2 that had none.", "In 14 random cases with no spin in the narrower cells, VASP's r²SCAN+rVV10 gave the saddles' heights over their two ends within 0.008 eV of this program's on average (1.0% of their mean size), and 0.04 eV at worst."], "outcome": "On the lowest proposed path DFT couldn't converge this step's saddle, so the barrier is only an estimate, which may be too high or too low. The top is no stationary point: DFT relaxed it with its reacting coordinates held where PET-MAD's path was highest, and with springs on any other bond within the adsorbate that was about to part. Its distances from the slab were held too, as a first relaxation slid away from that point or was otherwise unsound. ", "in_rev-vdW-DF2": {"apart": {"Ru(hfac)2(CO)2*": "Ru to 1 Si; C to 2 Si; O to 1 Si (×3); C to 1 Si (×3)"}, "at_the_top": {"bonds_to_the_slab_Å": {"C4–Si(l)": [2.0], "O5–Si(l)": [1.73], "C22–Si(l)": [2.04], "C24–Si(l)": [1.92], "O25–Si(l)": [1.81]}, "own_bonds_Å": {"Ru1–C2": 1.83, "C2–O3": 1.16, "Ru1–C4": 1.9, "C4–O5": 1.33, "Ru1–O6": 2.15, "O6–C7": 1.26, "C7–C8": 1.4, "C8–C10": 1.39, "Ru1–O11": 2.02, "C10–O11": 1.28, "C10–C12": 1.54, "C12–F13": 1.35, "C12–F14": 1.35, "C12–F15": 1.35, "C7–C16": 1.55, "C16–F17": 1.35, "C16–F18": 1.34, "C16–F19": 1.35, "O20–C21": 1.22, "C21–C22": 1.47, "C22–C24": 1.55, "C24–O25": 1.45, "C24–C26": 1.54, "C26–F27": 1.35, "C26–F28": 1.35, "C26–F29": 1.35, "C21–C30": 1.56, "C30–F31": 1.35, "C30–F32": 1.35, "C30–F33": 1.34}, "bader_charge_e": -3.27, "bader_charges_e": {"Ru1": 1.11, "C2": 0.99, "O3": -1.09, "C4": -0.1, "O5": -1.32, "O6": -1.1, "C7": 0.84, "C8": -0.02, "C10": 0.75, "O11": -1.04, "C12": 1.77, "F13": -0.61, "F14": -0.63, "F15": -0.65, "C16": 1.76, "F17": -0.63, "F18": -0.62, "F19": -0.63, "O20": -1.08, "C21": 0.97, "C22": -0.52, "C24": -0.12, "O25": -1.27, "C26": 1.76, "F27": -0.64, "F28": -0.64, "F29": -0.62, "C30": 1.77, "F31": -0.62, "F32": -0.65, "F33": -0.61}, "work_function_eV": {"the_layer_alone": 4.98, "with_it": 5.28}, "wavenumbers_cm-1": "110i 19i 13i 16 24 31 35 47 50 54 59 67 74 78 81 87 95 108 113 119 121 156 167 181 185 194 224 232 240 246 249 263 271 294 312 317 336 339 382 416 436 439 451 463 468 472 486 502 506 507 522 525 530 543 564 580 583 593 623 666 682 689 718 721 727 735 749 791 799 804 890 928 934 957 1005 1053 1065 1093 1097 1099 1104 1113 1119 1124 1136 1138 1152 1169 1205 1206 1274 1308 1453 1522 1565 1657 1979 2941 3148"}}, "notes": ["Ru(hfac)2(CO)2* is taken as it lands from the gas, with no full bond from its Ru to the slab. A form with one may be much lower, and may be the one in which it lands on another face.", "On the clean face, the saddle's mode hardly changes the reacting Ru–O distance, so it's mainly another motion, such as a turn, a slide or an approach to the slab.", "The two faces' tops are bound in unlike ways, so their difference includes a change of path.", "In RPBE the reactant lies above the free molecule at this structure, so barriers and rates from that state mean little there."], "doubts": ["Some of these results are doubtful; see the notes after them."], "notes_on_the_results": {"doubts": ["Ru(hfac)2(CO)2* moves an atom of the slab or the layer by 1.49 Å, so it doesn't simply lie on the face as that was cut.", "In rev-vdW-DF2 3 of 7 starts of Ru(hfac)2(CO)2* didn't stay as they were. The lowest of those moved an atom of the surface by 1.8 Å, 1.06 eV above the given state."]}, "run_times": ["a search for a fragment's layers with the learned potential PET-MAD (137 atoms): 3,958 s on 16 vCPUs (AMD EPYC).", "anneals by molecular dynamics, and relaxations with a learned potential, and not DFT (120 atoms): 50 s on one shared H100.", "relaxations with a learned potential, and not DFT (120 atoms): 1 s on one shared H100.", "rev-vdW-DF2 relaxation of a slab in our DFT code, 5 runs (120 atoms): 165 to 324 s each on 16 vCPUs (AMD EPYC, Intel Xeon).", "rev-vdW-DF2 single point on a slab in our DFT code, with a search for lower electronic states, 2 runs (120 atoms): 242 to 1,094 s each on 16 vCPUs (Intel Xeon).", "a search for a fragment's poses with the learned potential PET-MAD (153 atoms): 1,843 s on 16 vCPUs (Intel Xeon).", "a search for a step's saddles with the learned potential PET-MAD, 3 runs (153 atoms): 5,728 to 6,555 s each on 16 vCPUs (AMD EPYC, Intel Xeon).", "rev-vdW-DF2 search for a saddle and its ends in our DFT code, with the learned potential PET-MAD choosing the steps, 2 runs (153 atoms): 17,196 to 22,682 s each on 16 vCPUs (AMD EPYC, Intel Xeon).", "a run of our DFT code that needed more memory, 2 runs (120 to 153 atoms): 306 to 539 s each on 16 vCPUs (AMD EPYC, Intel Xeon).", "rev-vdW-DF2 single point on a slab in our DFT code, with a search for lower electronic states, 2 runs (120 to 153 atoms): 924 to 1,443 s each on 32 vCPUs (Intel Xeon).", "r²SCAN+rVV10 single point on a slab in our DFT code, with a search for lower electronic states, 2 runs (120 to 153 atoms): 519 to 709 s each on 16 vCPUs (AMD EPYC).", "optB88-vdW single point on a slab in our DFT code, with a search for lower electronic states, 2 runs (120 to 153 atoms): 121 to 265 s each on 16 vCPUs (AMD EPYC, Intel Xeon).", "RPBE single point on a slab in our DFT code, with a search for lower electronic states, 2 runs (120 to 153 atoms): 123 to 141 s each on 16 vCPUs (AMD EPYC).", "rev-vdW-DF2 relaxation of a held top in our DFT code, with the learned potential PET-MAD choosing the steps, 2 runs (153 atoms): 234 to 401 s each on 16 vCPUs (AMD EPYC).", "rev-vdW-DF2 force constants of an adsorbate by finite differences in our DFT code, 6 runs (153 atoms): 1,381 to 1,742 s each on 16 vCPUs (AMD EPYC)."]}